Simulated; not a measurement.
{"formula": "RbSrCdBr5", "space_group": "C2/c", "property": "orbital make-up of the electronic states", "method": {"name": "r²SCAN+rVV10, with Löwdin's projections of the states", "program": "our DFT code", "known_error": "In our tests on 61 crystals, our DFT code and VASP agreed within 0.05 eV on a centre and 1 point on a share nine times in ten, but another choice of orbitals often changes a share by 10 to 60% of itself, and typically moves a centre by 0.1 eV, or by 0.3 for an early metal's d and 0.7 for a metal's p."}, "notes": ["Our DFT code projects the states on free atoms' orbitals, made orthogonal by Löwdin's method, and our own script averages over energy, so counts and shares are approximate.", "A shell's centre is the mean energy of the middle 80% of its filled states, over all its element's atoms, and its marks are the means around their 10% and 90% points. Its count includes its share of the bonds, so a formally empty shell has one too.", "In our tests against measurement (in arXiv:1505.05245 and arXiv:2007.11150), r²SCAN put the d states of Zn and Cd 1.6 to 3.2 eV too high.", "Energies are from the valence-band top, and states are counted down to −17 eV. A shell may have gaps between its marks, so its centre is a mean and needn't be a level. Weight in a distant band can pull a mark far out, and the centre too.", "The shares of the highest filled and the lowest empty state are means over any states that are degenerate with them. Those within 0.3 eV can differ, since a flatter band nearby can outweigh that state.", "The empty d shell of Sr is projected on for the shares, and not for the counts.", "The d shell of Sr is wide enough to take in part of the neighbours' states, so its weight in the filled states can be too high.", "These states are calculated without spin–orbit coupling, which would split Br 4p and Rb 4p.", "The remaining notes are on the crystal's structure and ground state.", "The gap of a halide in r²SCAN+rVV10 is typically 25 to 35% too narrow, by our tests."], "caution": "Some of these results are doubtful; see the notes after them.", "values": {"filled_shells": {"Rb 4p": {"electrons_per_atom": 6.0, "centre_eV": -8.96, "lower_mark_eV": -9.0, "upper_mark_eV": -8.9}, "Cd 4d": {"electrons_per_atom": 10.0, "centre_eV": -6.92, "lower_mark_eV": -7.0, "upper_mark_eV": -6.7}, "Br 4p": {"electrons_per_atom": 5.7, "centre_eV": -0.97, "lower_mark_eV": -2.2, "upper_mark_eV": -0.3}}, "shares_within_0.3_eV_of_the_valence_band_top_percent": {"Br 4p": 97, "Sr 4d": 2, "Cd 4d": 1, "the rest": 1}, "shares_within_0.3_eV_of_the_conduction_band_bottom_percent": {"Br 4p": 15, "Sr 4d": 4, "the rest": 81}, "shares_of_the_highest_filled_state_percent": {"Br 4p": 98, "Cd 4d": 1, "the rest": 1}, "shares_of_the_lowest_empty_state_percent": {"Br 4p": 12, "Sr 4d": 4, "the rest": 84}}, "structure": {"cell": {"a": 9.601, "b": 13.049, "c": 10.466, "beta": 112.29}, "sites": [["Rb", "4e", 0, 0.3541, 0.25], ["Sr", "4a", 0, 0, 0], ["Cd", "4e", 0, 0.6816, 0.25], ["Br", "4e", 0, 0.0994, 0.25], ["Br", "8f", 0.1302, 0.2099, 0.6191], ["Br", "8f", 0.1748, 0.4344, 0.9528]], "relaxed_in": "r²SCAN+rVV10", "starting_structure": "a calculated one from the Alexandria database"}, "ground_state": {"method": "r²SCAN+rVV10", "program": "our DFT code", "energy_above_hull_meV_per_atom": 80, "magnetic_order": "none"}, "notes_on_the_results": {"notes": ["The highest energy at which Rb 4p holds most of the states is −8.93 eV, and the next band begins 1.90 eV above that.", "The rest of the states lies in shells that aren't named, such as most elements' outer s, or in no orbital, as between the atoms. At the conduction-band bottom it is so large that the named shells are a poor description. Most metals' empty p shells aren't projected on, so their neighbours' counts and shares take in part of that weight."]}, "run_times": {"this_property": ["Our DFT code, r²SCAN+rVV10 single point with density of states, 2 runs (16 atoms, 48 k-points, 384-point k-mesh for the density of states): 63 to 92 s each on 16 vCPUs (Intel Xeon).", "Of these, the runs added for the analysis of the shells (methods run: r²SCAN+rVV10) used 17 vCPU-minutes.", "Of these, the runs added for the analysis of the band edges (methods run: r²SCAN+rVV10) used 25 vCPU-minutes.", "A calculation may also rest on runs that weren't added for it."]}}